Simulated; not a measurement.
{"formula": "Ni6ZnGa", "space_group": "P4/mmm", "property": "Bader charges", "method": {"name": "r²SCAN, with Bader's analysis of the density", "program": "our DFT code", "known_error": "In our tests on over 100 crystals, our DFT code's and VASP's mean charges of an element differed by 0.01 e in the median, and by about 0.3 e at most, in perchlorates, where our DFT code's match a calculation with all the electrons."}, "notes": ["A Bader charge is not an oxidation state: in a salt it's usually smaller, and in an alloy it also counts how the atoms share the space.", "Our own script averages the atoms' charges, and gives any maximum of the density on a bond between two like atoms of a non-metal or metalloid to those atoms.", "Electrons between the atoms, as in an electride, count as an atom's unless the density has a maximum there.", "The remaining notes are on the crystal's structure and ground state.", "r²SCAN can give a metal moments that are too large, or that the real one lacks, and can choose the wrong order."], "structure": {"cell": {"a": 3.54, "c": 7.058}, "sites": [["Ni", "1a", 0, 0, 0], ["Ni", "1b", 0, 0, 0.5], ["Ni", "4i", 0, 0.5, 0.2504], ["Zn", "1c", 0.5, 0.5, 0], ["Ga", "1d", 0.5, 0.5, 0.5]], "relaxed_in": "r²SCAN", "starting_structure": "a calculated one from the Alexandria database"}, "values": {"mean_charges_e": {"Ni": -0.13, "Zn": 0.32, "Ga": 0.46}, "mean_basin_volumes_Å3": {"Ni": 11.2, "Zn": 10.4, "Ga": 10.9}}, "ground_state": {"method": "r²SCAN", "program": "our DFT code", "energy_above_hull_meV_per_atom": 13, "magnetic_order": "ferromagnetic"}, "run_times": {"this_property": ["Our DFT code, r²SCAN single point with Bader charges (8 atoms, 968 k-points, spin-polarised): 87 s on 4 vCPUs (AMD EPYC)."]}}